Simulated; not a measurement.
{"formula": "MnAlCrO4", "space_group": "Imma", "property": "band gap and magnetic moments under pressure", "method": {"name": "r²SCAN+U (U = 1.7 eV on Mn and 1 eV on Cr), from cells of slightly less and more volume with the shape and atoms relaxed, at 0 K", "program": "dft", "known_error": "In our tests of r²SCAN on nine mostly stiff crystals without moments, the gap's dE/d ln V was on average 1.0 eV from the measured one and its dE/dP 7 meV per GPa, though a soft crystal's error per GPa can be many times that, and those tests say nothing of a magnet's slopes."}, "notes": ["The remaining notes are on the crystal's structure and ground state.", "A non-collinear magnetic order, of which none was calculated, may be lower.", "In our tests on oxides, the gap in r²SCAN with a U missed measured ones by 0.5 eV on average, and was about as often too wide as too narrow.", "r²SCAN+U can choose the wrong magnetic order, or give one to a crystal that really has none."], "caution": "Some of these results are doubtful; see the notes after them.", "values": {"gap_slope_with_pressure_meV_per_GPa": -0.7, "gap_slope_with_log_volume_eV": 0.14, "least_direct_gap_slope_with_log_volume_eV": null, "log_moment_slope_with_log_volume": 0.17, "hydrostatic_bulk_modulus_GPa": 192}, "structure": {"cell": {"a": 5.796, "b": 5.972, "c": 8.33}, "sites": [["Mn", "4e", 0, 0.25, 0.6295], ["Al", "4c", 0.25, 0.25, 0.25], ["Cr", "4a", 0, 0, 0], ["O", "8h", 0, 0.0374, 0.2394], ["O", "8i", 0.2263, 0.25, 0.0211]], "relaxed_in": "r²SCAN+U (U = 1.7 eV on Mn and 1 eV on Cr)", "starting_structure": "a guess, made by putting other elements into another crystal's structure, and relaxing or resizing it with learned potentials"}, "ground_state": {"method": "r²SCAN+U", "program": "dft", "energy_above_hull_meV_per_atom": 0, "band_gap_eV": 2.68, "magnetic_order": "ferrimagnetic", "kind_of_order_is_decided_in_this_method": false}, "notes_on_the_results": {"notes": ["With 2% less and more volume (steps of 0.02 in ln V), and the shape and atoms relaxed, in the same magnetic order, the pressure changes by +4.00 and −3.69 GPa, which is a bulk modulus of 192 GPa. Each 1% of volume changes a by 0.39%, b by 0.29% and c by 0.33%.", "The r²SCAN+U gap changes by −3 meV when squeezed and by +2 meV when stretched, so dE/d ln V is 0.14 eV and dE/dP is −0.7 meV per GPa.", "The least direct gap changes by −17 meV when squeezed and by −4 meV when stretched. Those make no single slope. The squeezed side alone gives a dE/d ln V of 0.86 eV and the stretched side −0.18, and neither counts as a result.", "The integral of the spin density's size, which is 1.12 μB per atom, changes by −0.34% when squeezed and by +0.34% when stretched, so d ln m/d ln V is 0.17. The net moment doesn't change.", "A slope of under 1 eV in the volume is within the method's error, so even its sign is unsure.", "The remaining notes are on the crystal's structure and ground state.", "The magnetic order is undecided, since the lowest states are too close to rank with confidence.", "The gap depends on the order: in r²SCAN+U and on the same k-points, another state, with opposed spins and no net moment, has a gap that is 0.34 eV wider."]}, "run_times": {"this_property": ["r²SCAN+U relaxation in a fixed cell, 6 runs (14 atoms, 300 k-points, spin-polarised): from 14 s (1 step) to 27 s (4 steps) on 16 vCPUs, summing to 2.2 min.", "r²SCAN+U single point with band energies, 3 runs (14 atoms, 300 k-points, bands at 55 k-points, spin-polarised): 12 to 17 s each on 16 vCPUs (AMD EPYC), summing to 43 s.", "Together these used 47 vCPU-minutes."]}}